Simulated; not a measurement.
{"formula": "Na3YPu2Se6", "space_group": "C2/m", "property": "orbital make-up of the electronic states", "method": {"name": "r²SCAN+rVV10, with Löwdin's projections of the states", "program": "our DFT code", "known_error": "In our tests on 61 crystals, our DFT code and VASP agreed within 0.05 eV on a centre and 1 point on a share nine times in ten, but another choice of orbitals often changes a share by 10 to 60% of itself, and typically moves a centre by 0.1 eV, or by 0.3 for an early metal's d and 0.7 for a metal's p."}, "notes": ["Our DFT code projects the states on free atoms' orbitals, made orthogonal by Löwdin's method, and our own script averages over energy, so counts and shares are approximate.", "A shell's centre is the mean energy of the middle 80% of its filled states, over all its element's atoms, and its marks are the means around their 10% and 90% points. Its count includes its share of the bonds, so a formally empty shell has one too.", "In reality the 5f states of Pu are much changed by spin–orbit coupling and by correlation, which are left out, so their figures are only a rough guide.", "The shares of the highest filled and the lowest empty state are means over any states that are degenerate with them. Those within 0.3 eV can differ, since a flatter band nearby can outweigh that state.", "The rest of the states lies in shells that aren't named, such as most elements' outer s, or in no orbital, as between the atoms. Most metals' empty p shells aren't projected on, so their neighbours' counts and shares take in part of that weight.", "The d shells of Y and Pu are wide enough to take in part of the neighbours' states, so their weight in the filled states can be too high.", "These states are calculated without spin–orbit coupling, which would split Se 4p.", "The remaining notes are on the crystal's structure and ground state.", "A partly filled 5f shell has several states in r²SCAN, and a calculation can end in one that is up to 0.1 eV per atom above the lowest, with another gap and another ranking of the magnetic orders.", "r²SCAN puts the filled 5f levels of plutonium too high and the empty ones too low, so the real gap may be much wider than r²SCAN's.", "r²SCAN+rVV10 can choose the wrong magnetic order, or give one to a crystal that really has none."], "caution": "The crystal's structure or ground state is in some doubt; see the notes after the results.", "structure": {"cell": {"a": 7.288, "b": 12.535, "c": 7.242, "beta": 109.51}, "sites": [["Na", "2a", 0, 0, 0], ["Na", "4g", 0, 0.3329, 0], ["Y", "2d", 0, 0.5, 0.5], ["Pu", "4h", 0, 0.1668, 0.5], ["Se", "4i", 0.2503, 0, 0.7347], ["Se", "8j", 0.2422, 0.3359, 0.7359]], "relaxed_in": "r²SCAN+rVV10", "starting_structure": "a calculated one from the Alexandria database"}, "values": {"filled_shells": {"Y 4d": {"electrons_per_atom": 1.7, "centre_eV": null, "lower_mark_eV": null, "upper_mark_eV": -2.0}, "Pu 6d": {"electrons_per_atom": 2.1, "centre_eV": null, "lower_mark_eV": null, "upper_mark_eV": -2.2}, "Pu 5f": {"electrons_per_atom": 5.3, "centre_eV": -0.84, "lower_mark_eV": -2.1, "upper_mark_eV": -0.3}, "Se 4p": {"electrons_per_atom": 4.7, "centre_eV": -2.69, "lower_mark_eV": -3.9, "upper_mark_eV": -1.7}}, "shares_within_0.3_eV_of_the_valence_band_top_percent": {"Pu 5f": 92, "Se 4p": 7, "the rest": 1}, "shares_within_0.3_eV_of_the_conduction_band_bottom_percent": {"Pu 5f": 90, "Se 4p": 5, "Pu 6d": 2, "Y 4d": 2, "the rest": 2}, "shares_of_the_highest_filled_state_percent": {"Se 4p": 50, "Pu 5f": 48, "Pu 6d": 1, "the rest": 1}, "shares_of_the_lowest_empty_state_percent": {"Pu 5f": 95, "Y 4d": 2, "Pu 6d": 1, "Se 4p": 1, "the rest": 1}, "other_spins_edge_below_the_valence_band_top_eV": 1.32, "other_spins_edge_above_the_conduction_band_bottom_eV": 0.92, "top_and_bottom_have_opposite_spins": false}, "ground_state": {"method": "r²SCAN+rVV10", "program": "our DFT code", "energy_above_hull_meV_per_atom": 0, "magnetic_order": "ferromagnetic", "kind_of_order_is_decided_in_this_method": false}, "notes_on_the_results": {"notes": ["Part of Y 4d lies far down, among the s bands, which pull its lower mark down to −10.9 eV, and can pull its centre too, which comes out at −3.56 eV, so neither is given as a value.", "Part of Pu 6d lies far down, among the s bands, which pull its lower mark down to −12.8 eV, and can pull its centre too, which comes out at −4.61 eV, so neither is given as a value.", "Energies are from the valence-band top, and states are counted down to −12 eV, or −17 for Y 4d, Pu 6d and Se 4p. A shell may have gaps between its marks, so its centre is a mean and needn't be a level. Weight in a distant band can pull a mark far out, and the centre too.", "The remaining notes are on the crystal's structure and ground state.", "The ground state's moments on plutonium are the spins alone, without the orbital moments that spin–orbit coupling brings. The real moments on plutonium, and their order, may be quite different, or they may vanish.", "The magnetic order is undecided, since the lowest states are too close to rank with confidence.", "The gap depends on the order: in r²SCAN+rVV10 and on the same k-points, another state, with opposed spins and no net moment, has a gap that is 0.30 eV wider."]}, "run_times": {"this_property": ["Our DFT code, r²SCAN+rVV10 single point with density of states (12 atoms, 5×5×5 k-mesh, 648-point k-mesh for the density of states, spin-polarised): 74 s on 16 vCPUs (AMD EPYC)."]}}